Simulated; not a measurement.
{"formula": "SrPdSn2", "space_group": "Cmcm", "property": "orbital make-up of the electronic states", "method": {"name": "r²SCAN, with Löwdin's projections of the states", "program": "our DFT code", "known_error": "In our tests on 61 crystals, our DFT code and VASP agreed within 0.05 eV on a centre and 1 point on a share nine times in ten, but another choice of orbitals often changes a share by 10 to 60% of itself, and typically moves a centre by 0.1 eV, or by 0.3 for an early metal's d and 0.7 for a metal's p."}, "notes": ["Our DFT code projects the states on free atoms' orbitals, made orthogonal by Löwdin's method, and our own script averages over energy, so counts and shares are approximate.", "A shell's centre is the mean energy of the middle 80% of its filled states, over all its element's atoms, and its marks are the means around their 10% and 90% points. Its count includes its share of the bonds, so a formally empty shell has one too.", "Energies are from the Fermi level, and states are counted down to −12 eV, or −17 for Sn 5s and Sn 5p. A shell may have gaps between its marks, so its centre is a mean and needn't be a level. Weight in a distant band can pull a mark far out, and the centre too.", "Densities of states are of both spins, and are converged to about 5%, except beside narrow peaks and in dips. Those at the Fermi level are averaged over about 0.1 eV, so beside a steep edge they take in its tail.", "The rest of the states lies in shells that aren't named, such as most elements' outer s, or in no orbital, as between the atoms. Most metals' empty p shells aren't projected on, so their neighbours' counts and shares take in part of that weight.", "The empty d shell of Sr is projected on for the shares, and not for the counts.", "The d shell of Sr is wide enough to take in part of the neighbours' states, so its weight at the Fermi level can be too high.", "These states are calculated without spin–orbit coupling, which would split Sn 5p."], "caution": "The crystal's structure or ground state is in some doubt; see the notes after the results.", "values": {"filled_shells": {"Pd 4d": {"electrons_per_atom": 9.4, "centre_eV": -3.33, "lower_mark_eV": -4.5, "upper_mark_eV": -2.0}, "Sn 5s": {"electrons_per_atom": 1.5, "centre_eV": -7.44, "lower_mark_eV": -9.4, "upper_mark_eV": -2.6}, "Sn 5p": {"electrons_per_atom": 3.0, "centre_eV": -2.55, "lower_mark_eV": -6.1, "upper_mark_eV": -0.5}}, "states_at_the_fermi_level_per_eV_per_atom": 0.39, "mean_states_per_eV_per_atom_in_ranges_from_the_fermi_level": {"−1.5 to 0 eV": 0.51, "−0.3 to 0 eV": 0.48, "0 to 0.3 eV": 0.37, "0 to 1.5 eV": 0.33}, "shares_at_the_fermi_level_percent": {"Sn 5p": 51, "Sr 4d": 22, "Pd 4d": 15, "Sn 5s": 7, "the rest": 6}, "states_at_the_fermi_level_per_eV_per_atom_of_its_element": {"Sr 4d": 0.34, "Pd 4d": 0.23, "Sn 5s": 0.051, "Sn 5p": 0.4}}, "structure": {"cell": {"a": 4.663, "b": 19.724, "c": 4.574}, "sites": [["Sr", "4c", 0, 0.1093, 0.25], ["Pd", "4c", 0, 0.3232, 0.25], ["Sn", "4c", 0, 0.4572, 0.25], ["Sn", "4c", 0, 0.7501, 0.25]], "relaxed_in": "r²SCAN", "starting_structure": "a calculated one from the Alexandria database"}, "ground_state": {"method": "r²SCAN", "program": "our DFT code", "energy_above_hull_meV_per_atom": 0, "magnetic_order": "none"}, "notes_on_the_results": {"notes": ["Within 1.5 eV of the Fermi level the density of states, per eV and atom and averaged over about 0.1 eV, is highest (0.57) at −0.35 eV. Within 1.5 eV of the Fermi level it is lowest (0.22) at +1.40 eV.", "The remaining notes are on the crystal's structure and ground state.", "Learned potentials relaxed some other structures of this formula and put them higher, and DFT didn't calculate them, so one may still be lower."]}, "run_times": {"this_property": ["Our DFT code, r²SCAN single point with density of states, 2 runs (8 atoms, 8×8×8 k-mesh, 3,150-point k-mesh for the density of states): 26 to 46 s each on 16 vCPUs (AMD EPYC).", "Of these, the runs added for the analysis of the shells (methods run: r²SCAN) used 12 vCPU-minutes.", "Of these, the runs added for the analysis of the Fermi level (methods run: r²SCAN) used 6.9 vCPU-minutes.", "A calculation may also rest on runs that weren't added for it."]}}